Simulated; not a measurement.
{"formula": "Na2MnGe2Se6", "space_group": "I4/mcm", "property": "the gap and the moments in a hybrid functional", "method": {"name": "a hybrid functional, starting from the crystal as relaxed in r²SCAN+rVV10", "program": "dft", "settings": {"hybrid": "PBE0"}, "run_in": "PBE0", "as_run": ["The DFT code calculated the crystal as relaxed in r²SCAN+rVV10, with no atom moved and in its magnetic order, in PBE0, which has 25% exact exchange at every range, with the rest of exchange and correlation from PBE."], "in_general": "Bands and any moments are made self-consistent in the hybrid from the ground state's magnetic order, with atoms held and without spin–orbit coupling. The less a crystal screens, the more exact exchange it needs. In our tests against 125 nonmagnetic solids' measured gaps, HSE06 was mostly nearer where PBE0 gave under 5 eV, which averaged 0.5 too wide. PBE0 was nearer above. Beyond 6.5 eV both fell short. The DFT code gives the levels and the moments, and our own scripts find the band edges among them."}, "notes": ["The DFT code calculated the crystal as relaxed in r²SCAN+rVV10, with no atom moved and in its magnetic order, in PBE0, which has 25% exact exchange at every range, with the rest of exchange and correlation from PBE."], "values": {"band_gap_by_PBE0_in_eV": 3.03}, "structure": {"cell": {"a": 7.745, "c": 18.98}, "sites": [["Na", "8f", 0, 0, 0.1116], ["Mn", "4b", 0, 0.5, 0.25], ["Ge", "8g", 0, 0.5, 0.0848], ["Se", "8h", 0.1639, 0.6639, 0], ["Se", "16l", 0.1712, 0.6712, 0.3411]], "relaxed_in": "r²SCAN+rVV10", "starting_structure": "a measured one from the Crystallography Open Database"}, "notes_on_the_results": {"notes": ["Band gap (PBE0): 3.03 eV, indirect. The least direct gap is 3.08 eV. That is in the zone of the magnetic cell, which is twice as large as the crystal's primitive cell and folds its bands. r²SCAN+rVV10's own gap is 1.57 eV, and its least direct gap is 1.60 eV.", "Moments in PBE0: Mn 4.39 (4.29 before) μB, with a net moment of 0.00 μB per formula unit."]}, "run_times": {"this_calculation": ["PBE0 single point with band energies (44 atoms, 9 k-points, bands at 2 k-points, spin-polarised): 86 s on 32 vCPUs (AMD EPYC)."]}}